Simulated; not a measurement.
{"formula": "Fe2P2O7", "space_group": "P2_1/c", "property": "magnetic ordering temperature, exchange couplings and magnons", "method": {"name": "r²SCAN+U (U = 2.5 eV on Fe) fit to collinear orders' energies, with a classical Monte Carlo", "program": "The DFT code and UppASD 6.0.2", "known_error": "On oxides and fluorides with a U it was mostly too low, and came within a quarter of the measured ordering temperature for 7 of 9 in our first test but only 1 of 11 in a second, where it gave 0.1 to 2 times the measured one, and it was far too high for a ferromagnetic iodide."}, "notes": ["These values belong to the calculated collinear order, which may well not be the real one, and another order would have others.", "The couplings are from the energies of collinear orders, with the relaxed crystal held. 23 runs were made, in cells of up to 88 atoms. The k-meshes have 12 to 24 points.", "The Curie–Weiss temperature is much rougher than an ordering temperature, and can have the wrong sign where couplings compete.", "A coupling's neighbours are the number of such pairs that an atom of its first site has, on average.", "With the same couplings, quantum spins S would have mean-field and Curie–Weiss temperatures (S + 1)/S times as large as these classical ones.", "With a U the couplings and magnons may still be too strong. Classical spins order too low, which can hide that in the temperature.", "An element's sites are numbered as they come in the structure.", "The remaining notes are on the crystal's structure and ground state.", "In our tests on oxides, the gap in r²SCAN with a U missed measured ones by 0.5 eV on average, and was about as often too wide as too narrow.", "r²SCAN+U can choose the wrong magnetic order, or give one to a crystal that really has none."], "caution": "Some of these results are doubtful; see the notes after them.", "values": {"neel_temperature_K": null, "mean_field_temperature_K": null, "curie_weiss_temperature_K": 10, "model_keeps_the_order": null, "magnon_bandwidth_meV": null, "mean_spins_with_what_they_induce_μB": {"Fe1": 4.0, "Fe2": 4.0}, "chief_couplings": [{"pair": "Fe1–Fe2", "distance_Å": 3.22, "neighbours": 1, "spins": "parallel", "J_meV": 2.58}, {"pair": "Fe1–Fe2", "distance_Å": 3.29, "neighbours": 1, "spins": "parallel", "J_meV": 2.0}, {"pair": "Fe1–Fe2", "distance_Å": 5.37, "neighbours": 1, "spins": "parallel", "J_meV": -0.41}, {"pair": "Fe1–Fe2", "distance_Å": 5.49, "neighbours": 1, "spins": "parallel", "J_meV": -0.54}, {"pair": "Fe2–Fe2", "distance_Å": 3.33, "neighbours": 1, "spins": "parallel", "J_meV": 1.73}, {"pair": "Fe2–Fe2", "distance_Å": 5.08, "neighbours": 1, "spins": "opposed", "J_meV": -1.04}, {"pair": "Fe2–Fe2", "distance_Å": 5.45, "neighbours": 2, "spins": "opposed", "J_meV": -0.4}, {"pair": "Fe2–Fe2", "distance_Å": 5.56, "neighbours": 2, "spins": "parallel", "J_meV": -0.77}, {"pair": "Fe1–Fe1", "distance_Å": 4.2, "neighbours": 1, "spins": "parallel", "J_meV": 1.14}, {"pair": "Fe1–Fe1", "distance_Å": 5.19, "neighbours": 1, "spins": "opposed", "J_meV": -1.53}]}, "structure": {"cell": {"a": 7.116, "b": 8.516, "c": 9.009, "beta": 114.23}, "sites": [["Fe", "4e", 0.2052, 0.0578, 0.3257], ["Fe", "4e", 0.2653, 0.0696, 0.8898], ["P", "4e", 0.029, 0.7246, 0.9683], ["P", "4e", 0.4402, 0.7339, 0.2599], ["O", "4e", 0.0196, 0.0927, 0.6568], ["O", "4e", 0.0506, 0.6164, 0.3994], ["O", "4e", 0.1241, 0.2303, 0.4525], ["O", "4e", 0.2446, 0.6714, 0.1045], ["O", "4e", 0.3884, 0.2427, 0.2989], ["O", "4e", 0.3887, 0.6106, 0.8133], ["O", "4e", 0.4795, 0.6033, 0.3853]], "relaxed_in": "r²SCAN+U (U = 2.5 eV on Fe)", "starting_structure": "a measured one from the Crystallography Open Database"}, "ground_state": {"method": "r²SCAN+U", "program": "dft", "energy_above_hull_meV_per_atom": 0, "magnetic_order": "antiferromagnetic"}, "notes_on_the_results": {"notes": ["They are fitted to E = −Σ J e·e over pairs of unit vectors, so a positive J favours parallel spins. There are 16 couplings, out to 5.6 Å, which take in those of longer bonds. Of the couplings, 6 are too small to tell from none, and taken as none. The fit misses the energies by 0.21 meV per spin, where those energies span 5.9 meV per spin. So large a misfit could hide weak couplings that matter, so the results are rough.", "All of one atom's couplings add up to: Fe1 +6.31, Fe2 +5.67 meV. In such a sum each counts as positive where it favours this order. In the model, parallel spins lie 1.7 meV per spin above this order, with the structure held.", "Cooled in UppASD, the model ends in a spiral or canted state, 0.03 meV per spin below this order. That gain is 1.1% of the cooled state's energy. In that state the Fe1–Fe2 pairs at 3.22 Å that are parallel in this order have a mean cosine of +0.88, and the Fe1–Fe2 pairs at 5.37 Å that are parallel in this order have a mean cosine of +0.27. The gain is under twice what the fit misses its own energies by, so it doesn't show which state is really lower.", "In a classical Monte Carlo (UppASD) the cooled state orders at 9.5 K, against 23 K in mean field. Since that state isn't the collinear order that was calculated, neither of its temperatures is given as a value.", "The remaining notes are on the crystal's structure and ground state.", "The crystal's relaxation moved far from the starting structure."]}, "run_times": {"this_property": ["r²SCAN+U single point, 23 runs (spin-polarised): from 15 s (44 atoms, 24 k-points) to 1.7 min (88 atoms, 12 k-points) on 16 vCPUs, summing to 16 min.", "UppASD, classical Heisenberg Monte Carlo temperature scan with the model's ground state (16 spins and 64 couplings per cell, supercells of some thousands of spins): 27 s on 16 vCPUs (AMD EPYC).", "Together these used 4.5 vCPU-hours."]}}